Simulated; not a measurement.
{"formula": "IrP3", "space_group": "Im-3", "property": "pair of antisites", "of": {"defect": "Ir and P on each other's sites", "charge": 0}, "method": {"name": "r²SCAN supercell, relaxed in a fixed cell", "program": "dft", "known_error": "It wasn't checked against measurement; in our tests larger cells changed it by up to 0.52 eV, and may change it by more where the two atoms aren't neighbours or leave their sites."}, "notes": ["Two nearby atoms of unlike elements, from among Ir and P, were exchanged in a supercell of 64 atoms that repeats every 11.4 Å, and all atoms were relaxed in the fixed cell.", "Only the neutral defect was calculated, though in a crystal with a gap a charged one may cost less.", "The values leave out spin–orbit coupling."], "caution": "Some of these results are doubtful; see the notes after them.", "values": {"energy_to_exchange_two_nearby_atoms_eV": 5.45}, "structure": {"cell": {"a": 8.043}, "sites": [["Ir", "8c", 0.25, 0.25, 0.25], ["P", "24g", 0, 0.1392, 0.3542]], "relaxed_in": "r²SCAN", "starting_structure": "a calculated one from the Materials Project"}, "ground_state": {"method": "r²SCAN", "program": "dft", "energy_above_hull_meV_per_atom": 0, "magnetic_order": "none"}, "notes_on_the_results": {"notes": ["The pair is Ir–P (2.35 Å), whose exchange takes 5.45 eV.", "The mean distance to the atoms that were nearest to each site goes from 2.35 to 2.46 Å with P on Ir's site (1 Ir and 5 P, which end at 2.20 to 2.94 Å) and from 2.32 to 2.45 Å with Ir on P's site (3 P and 1 Ir, which end at 2.20 to 2.84 Å). Those atoms are each site's nearest before the swap, and needn't be so afterwards. The distances that shorten by 0.4 Å or more, to under 3.6 Å, are 2 Ir–P from 3.13 to 2.51 Å, 1 Ir–P from 3.88 to 3.42 Å, 1 Ir–P from 4.02 to 3.50 Å, 1 P–P from 3.81 to 3.33 Å and 1 P–P from 3.87 to 3.45 Å. In all, 1 P and 1 Ir move by 0.6 to 0.7 Å.", "The crystal's gap in r²SCAN is 0.31 eV, and the swap leaves 2.0 empty states in it, about 0.2 eV above the valence band.", "A learned potential (PET-OMat) gave DFT its first guess, and found no other low minimum by pushing the atoms around this pair, leaving aside any in which it goes back. The relaxation kept any symmetry that the pair has, which may be all that stops its atoms from going back.", "The remaining notes are on the crystal's structure and ground state.", "In r²SCAN, a gap as narrow as this crystal's is often half the real one, or less."]}, "run_times": {"this_property": ["The learned potential PET-OMat, relaxations of a supercell with an antisite pair (64 atoms, 1 defect position): 34 s on 16 vCPUs (Intel Xeon).", "r²SCAN relaxation in a fixed cell, 2 runs (64 atoms, 2×2×2 k-mesh): 23 s (4 steps) and 37 s (10 steps) on 16 vCPUs (AMD EPYC).", "r²SCAN single point, 3 runs (64 atoms): from 35 s (2×2×2 k-mesh, spin-polarised) to 90 s (4×4×4 k-mesh) on 16 vCPUs (AMD EPYC), summing to 2.8 min.", "r²SCAN single point, 2 runs (16 atoms): 6 s (32 k-points) and 12 s (256 k-points) on 4 vCPUs (AMD EPYC).", "Together these used 71 vCPU-minutes.", "Its runs, timed or not, include those on the perfect crystal."]}}